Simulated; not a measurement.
{"formula": "Mn2Ni3P", "space_group": "R-3m", "property": "plasma frequency and Fermi velocity", "method": {"name": "r²SCAN", "program": "The DFT code and BoltzTraP2 26.3.1", "known_error": "In our tests on 28 metals, its plasma frequencies missed the measured ones by 13% in the median and were mostly too high, most of all in the magnets Fe and FeSn, at 1.7 and 2.6 times the measured."}, "notes": ["BoltzTraP2 interpolated the bands from 781 irreducible k-points. The sums over the Fermi surface are at 300 K, without spin–orbit coupling. The plasma frequency is Drude's, unscreened. All electrons are taken to have one mean free path λ, which isn't calculated. Correlations that make electrons heavier are left out.", "These are the figures of the magnetic order that is given, and can change much with that order.", "The remaining notes are on the crystal's structure and ground state.", "r²SCAN can give a metal moments that are too large, or that the real one lacks, and can choose the wrong order.", "r²SCAN's large moments on Mn made several metals' volumes over 5% too large in our tests."], "structure": {"cell": {"a": 4.787, "c": 10.656}, "sites": [["Mn", "6c", 0, 0, 0.3759], ["Ni", "9d", 0.5, 0, 0.5], ["P", "3a", 0, 0, 0]], "relaxed_in": "r²SCAN", "starting_structure": "a calculated one from the Alexandria database"}, "values": {"plasma_frequency_eV": 3.3, "rms_fermi_velocity_1e5_m_per_s": 2.89, "resistivity_times_mean_free_path_1e-16_ohm_m2": 14.8, "lowest_plasma_frequency_eV": 2.74, "highest_plasma_frequency_eV": 4.19, "resistivity_times_mean_free_path_along_best_axis_1e-16_ohm_m2": 10.3, "resistivity_times_mean_free_path_along_worst_axis_1e-16_ohm_m2": 19.0}, "ground_state": {"method": "r²SCAN", "program": "dft", "energy_above_hull_meV_per_atom": 2, "magnetic_order": "antiferromagnetic"}, "notes_on_the_results": {"notes": ["The plasma frequency is 2.74 eV in the ab plane and 4.19 along c, with a root mean square of 3.30. On their own k-mesh, these sums have 0.59 states per eV and atom at the Fermi level.", "The resistivity times λ is 19.0 × 10⁻¹⁶ Ω m² in the ab plane and 10.3 along c, with a harmonic mean of 14.8."]}, "run_times": {"this_property": ["r²SCAN single point with band energies, 5 runs (6 atoms, 11×11×11 k-mesh, spin-polarised): from 15 s (bands at 320 k-points) to 32 s (bands at 344 k-points) on 16 vCPUs, summing to 1.9 min.", "BoltzTraP2, band interpolation and Boltzmann transport, 3 runs (6 atoms, 8 bands): from 4 s (116 irreducible k-points) to 10 s (781 irreducible k-points) on 4 vCPUs (AMD EPYC), summing to 18 s.", "Together these used 32 vCPU-minutes."]}}